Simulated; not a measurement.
{"formula": "Sr2CuGaO3S", "space_group": "P4/nmm", "property": "point defect", "of": {"defect": "N on S's site"}, "method": {"name": "DD-RSH-CAM supercell at one k-point, with the atoms held where r²SCAN left them after a search in PBEsol, and corrected for its size", "program": "VASP 6.6.1, with our DFT code for the band gap and the permittivities, and pydefect 0.10.1 for the correction", "known_error": "Four deep acceptors' levels were 0.4 to 1.2 eV deeper than measured."}, "notes": ["Charges from +1 to −1 were calculated, in a supercell of 128 atoms whose images lie 10.9 Å apart. There, at one mean-value k-point, away from Γ, VASP relaxed nine defect structures with PBEsol, and then, with r²SCAN, the best at each charge that the defect held. A relaxation stops, often at its first step in the second functional, once it is predicted to gain under 4 meV more in the first or 8 meV in the second, and that gain is counted. One that runs out of steps may have up to 50 meV left. The size correction (after Kumagai and Oba) uses a static permittivity of 13.2 to 16.0 by axis.", "Each charge's spin was chosen at a k-point that splits degenerate levels, and in PBEsol unless another came close there, so a higher one may be the true one. Only the nearest neighbours are listed, so longer bonds may be left out.", "The remaining notes are on the crystal's structure and ground state.", "r²SCAN puts Cu's and Ag's filled d levels too high, so such a compound's gap is typically 0.8 to 1.5 eV too narrow, and can close."], "caution": "Some of these results are doubtful; see the notes after them.", "values": {"host_band_gap_eV": 3.09, "stable_charges": null, "transition_levels": null}, "structure": {"origin_choice": 2, "cell": {"a": 3.858, "c": 15.749}, "sites": [["Sr", "2c", 0.25, 0.25, 0.1843], ["Sr", "2c", 0.25, 0.25, 0.4133], ["Cu", "2a", 0.75, 0.25, 0], ["Ga", "2c", 0.25, 0.25, 0.6884], ["O", "2c", 0.25, 0.25, 0.5693], ["O", "4f", 0.75, 0.25, 0.2884], ["S", "2c", 0.25, 0.25, 0.9099]], "relaxed_in": "r²SCAN", "starting_structure": "a calculated one from the Materials Project"}, "ground_state": {"method": "r²SCAN", "program": "our DFT code", "energy_above_hull_meV_per_atom": 15, "magnetic_order": "none"}, "notes_on_the_results": {"notes": ["VASP then ran DD-RSH-CAM on two of the defect's structures and on the perfect cell, with the atoms held. Those are the states that were stable in r²SCAN or might become so, and the hybrid hasn't tested any other charge. The valence-band top is the perfect cell's highest level, moved by r²SCAN's step from its k-point to the true top, and the gap of 3.1 eV is DD-RSH-CAM's by our DFT code. DD-RSH-CAM's share of exact exchange falls from 100% at short range to 20% at long range, which is the inverse of the crystal's electronic permittivity, and is half way between at 0.3 Å. In our tests DD-RSH-CAM gives Cu₂O its measured gap, but makes those of CuCl, CuBr and CuI 0.5 to 0.8 eV too wide.", "A charge of +1 isn't counted, since its last carriers are probably the band's own, which only so small a cell holds near the defect.", "As the Fermi level rises through the gap, the defect's charge seems to go from +1 to −1. (+1/−1) isn't settled: at a charge of 0, the search for a trapped hole found only one that has at most a quarter of its orbital on any one atom, and whose depth this method can't give. Whatever that state's energy, the charges +1 and −1 cross 0.93 eV above the valence-band top and 2.16 eV below the conduction-band bottom, so the acceptor level is at least that deep. The charge of +1 may not be stable at all, since the state at a charge of 0 may lie lower.", "Counting from the valence-band top, the study from r²SCAN's energies, in HSE06's gap of 2.1 eV, has (+1/−1) unsettled at 0.47 eV. Not all of that study's levels are settled.", "At a charge of −1, it has 4 Cu at 2.06 to 2.10 Å and 4 Sr at 3.04 Å, where S had 4 Cu at 2.39 Å and 4 Sr at 3.11 Å. At a charge of +1, with two unpaired electrons and 37% of the atoms' spin on one N, it has 4 Cu at 2.04 to 2.07 Å and 4 Sr at 3.17 Å, where S had 4 Cu at 2.39 Å and 4 Sr at 3.11 Å."]}, "run_times": {"this_property": ["Our DFT code, r²SCAN DFPT permittivity and Born charges with their ground state (16 atoms, 98 k-points, further k-points of its own for the field's response): 48 s on 16 vCPUs (AMD EPYC).", "Our DFT code, RPA@r²SCAN dielectric matrix at one q-point with its ground state (16 atoms, 4 k-points, 978 empty bands, 150 eV screening cutoff): 30 s on 16 vCPUs (AMD EPYC).", "Our DFT code, DD-RSH-CAM single point (16 atoms, 98 k-points): 1.9 min on 16 vCPUs (AMD EPYC).", "Our DFT code, r²SCAN single point (16 atoms, 36 k-points): 10 s on 4 vCPUs (AMD EPYC).", "Our DFT code, HSE06 single point (16 atoms, 98 k-points): 77 s on 16 vCPUs (AMD EPYC).", "Our DFT code, r²SCAN single point with band energies (16 atoms, 98 k-points, bands at 4 k-points): 14 s on 4 vCPUs (AMD EPYC).", "Our DFT code, r²SCAN DFPT Γ-point phonons, permittivity and Born charges with their ground state (16 atoms, 98 k-points, further k-points of its own for the field's response): 64 s on 16 vCPUs (AMD EPYC).", "pydefect, finite-size charge corrections, 17 runs: 2 to 9 s each on 4 vCPUs (AMD EPYC), summing to 62 s.", "Its runs, timed or not, include those on the perfect crystal, and the semilocal search for the defect's structures."]}}